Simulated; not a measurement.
{"property": "XPS core-level shifts at a defect", "host": "orthorhombic Si₂N₂O", "formula": "Si2N2O", "space_group": "Cmc2_1", "defect": "C on a site of N next to a vacancy of O", "symbol": "C_N–v_O(-1)", "charge": -1, "series": ["Core-level shifts of C in orthorhombic Si₂N₂O", "Core-level shifts of the host's atoms around a guest on a site of N next to a vacancy of O in orthorhombic Si₂N₂O"], "method": "Every value is calculated by DFT, and not measured, in the plane-wave PAW program VASP 6.6.1. The cell has 160 sites, on a lattice from r²SCAN in our DFT code, with one mean-value k-point, a cutoff of 410 eV and the PAW files C, N, O and Si_GW. The start is the lowest state of this charge in an earlier search of many sites, shapes and spins, in r²SCAN and HSE06. Its relaxation is in the meta-GGA r²SCAN, as a closed shell. That state's bonds, charges and core levels are used to choose at most three atoms, within 5.5 Å of the defect. On that structure, r²SCAN, the screened hybrid HSE06 and the GGA PBEsol give each one's binding energy as the difference of two total energies (ΔSCF), without and with a whole core hole. Its electron leaves the cell, the valence electrons relax, and the atoms and the other core electrons are held. The hole has no spin, and there is no spin–orbit coupling. Such an energy holds a constant of the PAW file, so only its shift is given, from a reference in the same supercell. Our own code aligns each cell with the perfect one by its far atoms' core levels, and takes out the potential of a charged defect's images, as Kumagai and Oba's point charges (Phys. Rev. B 89, 195205) in the crystal's calculated static permittivity. Bader charges are from critic2, with the smooth valence density summed in the whole density's basins, so they can differ from all-electron ones. The warm-ups start from neutral atoms' density, which in a charged cell draws a harmless warning from VASP's mixer (BRMIX).", "definitions": "A positive shift is to a higher binding energy. It's that between two peaks of one sample, with one Fermi level, in the limit of few defects. A defect that moves the Fermi level also moves all the peaks together, which isn't counted. A charged defect's own potential is counted, with no screening by free carriers or by a nearby defect of the other sign. The initial-state part is from the Kohn–Sham core level in the ground state, and the screening part is the rest, which is negative where the electrons screen the hole better than at the reference. The final state is the one that an SCF with a closed shell reached, and there are no satellites, widths or intensities. Few atoms lie beside a dilute defect, so a shift doesn't show that its peak could be seen. A small v is a vacancy.", "lab_check": "This method missed its lab check, whose mark was a mean miss of 25%. On 36 shifts of a host's atom with one or two known bonds changed, r²SCAN's mean miss was 0.63 eV, or 56% of the measured shifts' mean size (59% in HSE06 and 52% in PBEsol). Of the 34 that were measured at 0.3 eV or more, it gave 33 the right sign and 1 almost no shift, but it gave the smaller shift of Si–H in silicon the wrong sign. All are lines of O, C, Si, Ge or As, so no metal's line was checked, and none was measured at a lone defect in a bulk crystal. They are of the same bond at a surface, at an interface or in a film, where its strain, screening and charge differ. Our shift was too large in 13 of the 14 where our defect was charged (mostly O–H), and too small in 15 of the 22 where it was neutral. On 6 shifts between two forms of a guest, mostly in heavily doped or implanted samples, r²SCAN's mean miss was 2.55 eV (89%), with every sign right. Most of that miss is from two shifts in SiO₂ between forms of opposite charge, which it made about 2.5 times too large.", "known_error": "In our tests in r²SCAN, a cell about twice as large moved 35 shifts at 16 charged defects by a mean 0.02 eV (1.5% of their mean size) and at most 0.08, and 12 shifts at 6 neutral ones by a mean 0.04 eV (6%) and at most 0.15, at a deep defect in silicon. A cutoff of 600 eV with harder PAW files for the light elements moved 20 shifts by a mean 0.01 eV (0.7%). Like atoms' core levels in the perfect cells differ by up to 0.04 eV, and mostly by under 0.01, so a shift of under 0.1 eV means little. Searching 61 defects again, with three times the random moves, found a lower state at 7 of their 183 stable charges (4%).", "notes": ["In our tests on a few gas molecules, the frozen core of this PAW file for Si made Si 2p shifts about 10% larger than all-electron ΔSCF's in PySCF with bonds to F or Cl, and about 20% with bonds to O."], "lines": [{"line": "C 1s", "atom": "C1", "which": "the defect's own C", "neighbours_in_r²SCAN": "3 Si at 1.75 to 1.76 Å", "Bader_charge_in_r²SCAN_e": -2.73, "against": "the line of C_N(-1) in the same crystal", "shift_eV": {"r²SCAN": 0.11, "HSE06": 0.12, "PBEsol": 0.11}, "agreement_between_methods": "The three methods agree on the sign. They span 0.01 eV, or 9% of their mean size.", "parts_in_r²SCAN_eV": {"initial_state": 0.28, "screening": -0.17}, "alignment_and_images_included_in_r²SCAN_eV": -0.02, "reference_sites_in_r²SCAN": [{"neighbours": "3 Si at 1.73 to 1.74 Å", "Bader_charge_e": -2.76}]}, {"line": "Si 2p", "atom": "Si3", "which": "the Si whose bonds the defect changes most, or one of several such, which is on or near a site of its own, 1.4 Å from the nearest part of the defect", "neighbours_in_r²SCAN": "1 C at 1.76 Å and 2 N at 1.77 to 1.79 Å", "Bader_charge_in_r²SCAN_e": 2.38, "against": "the line of Si in the perfect crystal", "shift_eV": {"r²SCAN": -2.1, "HSE06": -2.03, "PBEsol": -1.94}, "agreement_between_methods": "The three methods agree on the sign. They span 0.16 eV, or 8% of their mean size.", "parts_in_r²SCAN_eV": {"initial_state": -1.45, "screening": -0.65}, "alignment_and_images_included_in_r²SCAN_eV": -0.55, "reference_sites_in_r²SCAN": [{"neighbours": "1 O at 1.63 Å and 3 N at 1.72 to 1.73 Å", "Bader_charge_e": 3.13}]}, {"line": "N 1s", "atom": "N13", "which": "of the N at and around the defect, the one with the largest initial-state shift, which is on or near a site of its own, 2.8 Å from the nearest part of the defect", "neighbours_in_r²SCAN": "3 Si at 1.70 to 1.75 Å", "Bader_charge_in_r²SCAN_e": -2.31, "against": "the line of N in the perfect crystal", "shift_eV": {"r²SCAN": -0.96, "HSE06": -0.96, "PBEsol": -0.93}, "agreement_between_methods": "The three methods agree on the sign. They span 0.03 eV, or 3% of their mean size.", "parts_in_r²SCAN_eV": {"initial_state": -0.91, "screening": -0.05}, "alignment_and_images_included_in_r²SCAN_eV": -0.52, "reference_sites_in_r²SCAN": [{"neighbours": "3 Si at 1.72 to 1.73 Å", "Bader_charge_e": -2.31}]}], "structure_in_r²SCAN": {"shape": "One C lies on a 3-fold site of N, with 3 Si at 1.75 to 1.76 Å. A 2-fold site of O is empty, 2.53 Å from the C. Of the host's other atoms, these have drawn together: Si–Si from 3.14 to 2.60 Å.", "largest_force_eV_per_Å": 0.03, "triplet_above_the_closed_shell_at_this_structure_and_k_point_eV": 3.77, "nearest_and_most_shifted_atoms": {"columns": "atom, x, y and z (Å from the defect's middle), Bader charge (e), and initial-state shift (eV; C 1s, N 1s, O 1s and Si 2p) from its own site in the perfect crystal, or for one of the defect's own atoms from its reference", "rows": ["C1 1.160 0.445 0.241 -2.73 +0.28", "Si2 -2.439 -0.806 -0.511 +2.12 -0.68", "Si3 0.157 -0.792 -0.510 +2.38 -1.45", "Si4 1.656 0.309 1.909 +3.05 -1.50", "Si5 1.657 1.951 -0.499 +3.05 -1.50", "N6 -3.438 0.455 0.258 -2.30 -0.38", "N7 0.634 -2.342 0.246 -2.30 -0.72", "N8 -3.037 -2.288 0.262 -2.30 -0.46", "N9 0.637 -0.925 -2.211 -2.30 -0.70", "N10 -3.017 -0.926 -2.171 -2.30 -0.46", "N11 1.340 1.861 -2.207 -2.31 -0.88", "N12 1.324 1.830 2.720 -2.31 -0.90", "N13 0.795 3.269 0.256 -2.31 -0.91", "O14 3.252 2.326 -0.278 -1.64 -0.84", "N15 0.795 -0.961 2.732 -2.31 -0.86", "O16 3.260 0.032 2.226 -1.65 -0.83"]}, "references": {"C_N(-1)": "One C lies on a 3-fold site of N, with 3 Si at 1.73 to 1.74 Å."}, "primitive_cell_Å": ["0.0000 0.0000 4.8559", "4.4423 2.7505 0.0000", "-4.4423 2.7505 0.0000"], "supercell_matrix": [[-2, 2, 1], [-2, -2, -1], [0, -2, 1]], "nearest_image_Å": 13.5}, "run_times": ["r²SCAN relaxation in VASP, with core levels and a triplet's single point, 2 runs (159 to 160 atoms): 627 to 808 s each on 16 vCPUs (AMD EPYC).", "r²SCAN relaxation of the perfect cell in VASP, with core levels (160 atoms): 292 s on 16 vCPUs (AMD EPYC).", "r²SCAN single point in VASP, and its Bader charges in critic2, 3 runs (159 to 160 atoms): 224 to 393 s each on 16 vCPUs (AMD EPYC, Intel Xeon).", "r²SCAN single points without a core hole and with each, in VASP, from a semilocal warm-up, 4 runs (159 to 160 atoms): 541 to 1,052 s each on 16 vCPUs (AMD EPYC, Intel Xeon).", "HSE06 single point without a core hole, in VASP, from a semilocal warm-up, 3 runs (159 to 160 atoms): 711 to 1,119 s each on 16 vCPUs (AMD EPYC).", "HSE06 single point with a core hole, in VASP, from a semilocal warm-up, 6 runs (159 to 160 atoms): 723 to 1,442 s each on 16 vCPUs (AMD EPYC).", "PBEsol single points without a core hole and with each, in VASP, from a semilocal warm-up, 4 runs (159 to 160 atoms): 149 to 494 s each on 16 vCPUs (AMD EPYC, Intel Xeon).", "PBEsol single point without a core hole, in VASP, from a semilocal warm-up (160 atoms): 70 s on 16 vCPUs (AMD EPYC)."]}